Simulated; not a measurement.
{"formula": "Y4Rh2Ag", "space_group": "R-3m", "property": "relaxed structure and formation energy", "method": {"name": "r²SCAN", "program": "dft", "known_error": "On alloys and other crystals with few anions or none in our tests, it missed measured formation enthalpies by 0.05 eV per atom and volumes by 1.5% on average. Its competing phases and elements may have used any of our builds. Put on one zero, their energies agreed within 0.13 meV per atom in nine of ten, but about one magnetic run in fifty ended in another state."}, "notes": ["A learned potential took the relaxation's first steps, and DFT finished it. No distortion of lower symmetry was looked for, except any that an order of spins or orbitals brings, so the crystal may be unstable against one.", "The hull is built from a list of measured and predicted phases of these elements, in the same method. Most of those were relaxed by a learned potential and then loosely by DFT, which in a few left the potential's cell as it was.", "In our tests the cohesive energies of 22 transition metals missed by 0.4 eV per atom on average, and a compound carries its elements' errors in proportion.", "The states at the Fermi level are averaged over about 0.1 eV.", "A label such as Y1 counts that element's sites, in the structure's order.", "The formation energy is relative to hcp Y (ferromagnetic in r²SCAN, unlike the real metal; the moments lower that metal by about 40 meV per Y atom), fcc Rh and fcc Ag.", "Our list of phases has no other structure of this formula, so none was compared."], "values": {"formation_energy_eV_per_atom": -0.588, "energy_above_hull_meV_per_atom": 52, "cohesive_energy_eV_per_atom": 4.91, "band_gap_eV": 0.0, "states_at_fermi_level_per_eV_per_atom": 0.67, "unenhanced_sommerfeld_coefficient_mJ_per_K2_per_mol_of_atoms": 1.58, "density_g_per_cm3": 6.75, "volume_Å3_per_atom": 23.53, "magnetic_order": "none", "dimensions_of_bonding": 3, "is_polar": false, "nearest_neighbours_Å": {"Y–Rh": 2.91, "Y–Ag": 3.03}, "neighbours": {"Y1": "4 Rh (1 at 2.91 and 3 at 3.04 Å), 1 Ag at 3.05 Å and 6 Y (3 at 3.36 and 3 at 3.44 Å)", "Y2": "4 Rh (3 at 2.96 and 1 at 3.04 Å), 3 Ag at 3.03 Å and 6 Y (3 at 3.44 and 3 at 3.57 Å)", "Rh": "8 Y (1 at 2.91, 3 at 2.96 and 4 at 3.04 Å) and 3 Ag at 3.44 Å", "Ag": "8 Y (6 at 3.03 and 2 at 3.05 Å) and 6 Rh at 3.44 Å"}, "lowest_mixture_of_other_formulas": [{"formula": "Y5Rh3", "space_group": "P4/ncc", "share_of_atoms": 0.571, "formation_energy_eV_per_atom": -0.737, "structure_is_by_analogy": true}, {"formula": "YAg", "space_group": "Pm-3m", "share_of_atoms": 0.214, "formation_energy_eV_per_atom": -0.323, "structure_is_from": "the Materials Project"}, {"formula": "Y3Rh2Ag", "space_group": "P4/mmm", "share_of_atoms": 0.214, "formation_energy_eV_per_atom": -0.696, "structure_is_from": "OQMD"}], "energy_above_that_mixture_meV_per_atom": 52}, "structure": {"cell": {"a": 4.904, "c": 23.726}, "sites": [["Y", "6c", 0, 0, 0.1286], ["Y", "6c", 0, 0, 0.3792], ["Rh", "6c", 0, 0, 0.2512], ["Ag", "3a", 0, 0, 0]], "relaxed_in": "r²SCAN", "before_relaxation": {"source": "a calculated one from the Alexandria database", "space_group": "R-3m", "cell": {"a": 4.928, "c": 23.851}, "sites": [["Y", "6c", 0, 0, 0.1285], ["Y", "6c", 0, 0, 0.3797], ["Rh", "6c", 0, 0, 0.2513], ["Ag", "3a", 0, 0, 0]]}}, "notes_on_the_results": {"notes": ["No lower state came from starting with parallel or opposed spins."]}, "run_times": {"relaxation_and_ground_state": ["The learned potential PET-MAD, first guess at the structure, which DFT may not use (7 atoms): 17 s on 4 vCPUs (AMD EPYC).", "r²SCAN single point, 11 runs: from 6 s (7 atoms, 196 k-points, light settings) to 22 s (14 atoms, 98 k-points, spin-polarised, light settings) on 4 vCPUs (AMD EPYC), summing to 2.1 min.", "r²SCAN relaxation (7 atoms, 256 k-points, 5 steps): 14 s on 4 vCPUs (AMD EPYC).", "r²SCAN single point with band energies (7 atoms, 256 k-points, bands at 150 k-points): 16 s on 4 vCPUs (AMD EPYC).", "Together these used 11 vCPU-minutes."]}}